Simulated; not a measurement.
{"formula": "BaZn(SO4)2", "space_group": "P-3", "property": "relaxed structure and formation energy", "method": {"name": "r²SCAN", "program": "dft", "known_error": "On oxides and halides in our tests, it missed measured formation enthalpies by 0.07 eV per atom and volumes by 1% on average. Its competing phases and elements may have used any of our builds. Put on one zero, their energies agreed within 0.13 meV per atom in nine of ten, but about one magnetic run in fifty ended in another state."}, "notes": ["A learned potential took the relaxation's first steps, and DFT finished it. No distortion of lower symmetry was looked for, except any that an order of spins or orbitals brings, so the crystal may be unstable against one.", "The hull is built from a list of measured and predicted phases of these elements, in the same method. Most of those were relaxed by a learned potential and then loosely by DFT, which in a few left the potential's cell as it was.", "A label such as O1 counts that element's sites, in the structure's order.", "The formation energy is relative to bcc Ba, hcp Zn, orthorhombic S₈ and O₂ molecules.", "Our list of phases has no other structure of this formula, so none was compared.", "The gap in r²SCAN is typically 20 to 30% too narrow, by our tests."], "structure": {"cell": {"a": 4.948, "c": 7.542}, "sites": [["Ba", "1a", 0, 0, 0], ["Zn", "1b", 0, 0, 0.5], ["S", "2d", "1/3", "2/3", 0.2684], ["O", "2d", "1/3", "2/3", 0.0711], ["O", "6g", 0.0791, 0.3592, 0.3278]], "relaxed_in": "r²SCAN", "before_relaxation": {"source": "a calculated one from the Alexandria database", "space_group": "P-3", "cell": {"a": 5.037, "c": 7.691}, "sites": [["Ba", "1a", 0, 0, 0], ["Zn", "1b", 0, 0, 0.5], ["S", "2d", "1/3", "2/3", 0.2679], ["O", "2d", "1/3", "2/3", 0.0729], ["O", "6g", 0.0888, 0.3584, 0.3261]]}}, "values": {"formation_energy_eV_per_atom": -2.001, "energy_above_hull_meV_per_atom": 9, "cohesive_energy_eV_per_atom": 4.68, "band_gap_eV": 6.07, "gap_is_direct": false, "least_direct_gap_eV": 6.36, "density_g_per_cm3": 4.1, "volume_Å3_per_atom": 13.33, "magnetic_order": "none", "dimensions_of_bonding": 3, "is_polar": false, "nearest_neighbours_Å": {"S–O": 1.48, "Zn–O": 2.07, "Ba–O": 2.91}, "neighbours": {"Ba": "12 O (6 at 2.91 and 6 at 2.95 Å) [distorted BaO₁₂ cuboctahedron]", "Zn": "6 O at 2.07 Å [ZnO₆ octahedron, angles 85 to 95°]", "S": "4 O (3 at 1.48 and 1 at 1.49 Å)", "O1": "1 S at 1.49 Å and 3 Ba at 2.91 Å", "O2": "1 S at 1.48 Å, 1 Zn at 2.07 Å (S–O–Zn 140°) and 1 Ba at 2.95 Å"}, "shortest_distances_of_other_pairs_Å": {"Ba–Zn": 3.77}, "lowest_mixture_of_other_formulas": [{"formula": "BaSO4", "space_group": "Pnma", "share_of_atoms": 0.5, "formation_energy_eV_per_atom": -2.453, "structure_is_from": "the Materials Project"}, {"formula": "ZnSO4", "space_group": "Cmcm", "share_of_atoms": 0.5, "formation_energy_eV_per_atom": -1.568, "structure_is_by_analogy": true}], "energy_above_that_mixture_meV_per_atom": 9}, "notes_on_the_results": {"notes": ["Through its 12 O, Ba shares faces with 2 Zn, and edges with 6 Ba and 6 S. Through its 6 O, Zn shares faces with 2 Ba, and corners with 6 S. Through its 4 O, S shares edges with 3 Ba, and corners with 3 Zn.", "The ZnSO₄ in the mixture lies 2 meV per atom below a measured form, which is in space group Pnma (COD 9009831).", "No moments survive from a start with parallel spins.", "The band gap is indirect, from A to Γ. The least direct gap lies at a point near k = (0, 0, 0.12). Here k is in the reciprocal axes of the conventional cell."]}, "run_times": {"relaxation_and_ground_state": ["The learned potential PET-MAD, first guess at the structure, which DFT may not use (12 atoms): 12 s on 4 vCPUs (Intel Xeon).", "r²SCAN single point, 2 runs (12 atoms): 12 s (75 k-points, spin-polarised) and 15 s (288 k-points) on 4 vCPUs (AMD EPYC).", "r²SCAN relaxation (12 atoms, 75 k-points, 4 steps): 10 s on 4 vCPUs (AMD EPYC).", "r²SCAN single point with band energies, 3 runs (12 atoms, 75 k-points): from 9 s (bands at 20 k-points) to 20 s (bands at 88 k-points) on 4 vCPUs (AMD EPYC), summing to 39 s.", "Together these used 5.9 vCPU-minutes."]}}